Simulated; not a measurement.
{"formula": "USnBr6", "space_group": "P-1", "property": "refractive index and optical absorption", "method": {"name": "r²SCAN+rVV10 by independent particles, moved to HSE06's gap, without excitons, local fields, phonons or spin–orbit coupling", "program": "dft", "known_error": "We have no test on magnets, and in our tests on 54 other crystals with direct gaps over 1.2 eV, it missed the refractive index measured below the gap by 3% on average."}, "notes": ["Spin–orbit coupling, which is left out, splits a partly filled f shell, and may change the gap and this spectrum markedly.", "The onsets share the error of HSE06's gap. We have no test on such magnets, and in our tests on four magnetic dioxides of actinides HSE06 missed the measured gap by 0.3 eV on average.", "The remaining notes are on the crystal's structure and ground state.", "A partly filled 5f shell has several states in r²SCAN, and a calculation can end in one that is up to 0.1 eV per atom above the lowest, with another gap and another ranking of the magnetic orders. An order of the 5f electrons can distort a crystal far more here than it really does: in our tests it strained a cubic one by 3.5%.", "The ground state's moments on uranium are the spins alone, without the orbital moments that spin–orbit coupling brings. The real moments on uranium, and their order, may be quite different, or they may vanish.", "r²SCAN puts the filled 5f levels of uranium too high and the empty ones too low, so the real gap may be much wider than r²SCAN's, as it was by 1.5 to 2 eV in our tests of three dioxides.", "With spin–orbit coupling a gap in r²SCAN+rVV10 is usually too narrow, so it needn't be nearer the real one than the gap without.", "r²SCAN+rVV10 can choose the wrong magnetic order, or give one to a crystal that really has none."], "caution": "Some of these results are doubtful; see the notes after them.", "structure": {"cell": {"a": 7.325, "b": 7.328, "c": 12.666, "alpha": 95.39, "beta": 96.01, "gamma": 119.54}, "sites": [["U", "2i", 0.0831, 0.4158, 0.2501], ["Sn", "2i", 0.4205, 0.0856, 0.259], ["Br", "2i", 0.0604, 0.7032, 0.1266], ["Br", "2i", 0.1155, 0.1394, 0.3769], ["Br", "2i", 0.1819, 0.523, 0.6281], ["Br", "2i", 0.2823, 0.9349, 0.8743], ["Br", "2i", 0.3395, 0.3483, 0.122], ["Br", "2i", 0.4394, 0.7627, 0.3805]], "relaxed_in": "r²SCAN+rVV10", "starting_structure": "a guess, made by putting other elements into another crystal's structure, and relaxing or resizing it with learned potentials"}, "values": {"refractive_index_at_long_wavelengths": 1.97, "electronic_permittivity": 3.89, "refractive_index_at_589_nm": 2.04, "refractive_index_at_589_nm_by_polarisation": {"perpendicular to the ab plane": 1.97, "at 56° from a": 2.07, "at 26° from b": 2.08}, "birefringence_at_long_wavelengths": 0.086, "birefringence_at_589_nm": 0.104, "abbe_number": null, "onset_of_direct_absorption_at_1_per_μm_eV": 3.23, "onset_above_band_gap_eV": 0.58, "onset_of_direct_absorption_at_10_per_μm_eV": 4.87, "direct_absorption_at_589_nm_per_μm": 0, "efficiency_of_an_ideal_solar_cell_0.5_μm_thick_by_direct_absorption_percent": 3.5}, "ground_state": {"method": "r²SCAN+rVV10", "program": "dft", "energy_above_hull_meV_per_atom": 17, "magnetic_order": "antiferromagnetic"}, "notes_on_the_results": {"notes": ["Every transition is moved up by 1.59 eV, which makes the least direct gap 2.67 eV, as in HSE06. That is also its band gap, to within 0.02 eV.", "The transition across r²SCAN+rVV10's least direct gap is forbidden or nearly so: its Kane energy 2|p|²/m is under 0.01 eV. The first transition at that point whose mean Kane energy is 1 eV or more lies 2.99 eV higher.", "Direct absorption that is under 1 per μm, but can still matter in a thick piece, begins at the least direct gap of 2.67 eV.", "Some polarisation reaches 1 per μm at 2.67 eV, but from 2.81 to 3.20 eV none does, and only at 3.36 eV do they all. The first polarisation lies at 4° from a and the last nearly perpendicular to the ab plane, 86° apart. In between, the strongest absorption falls back to 0.00 per μm, at 3.00 eV.", "Up to 10 eV, the mean ε₂, smoothed by 0.1 eV, has 5 peaks, of which the lowest in energy and the most prominent are 0.46 at 3.4 eV, 2.5 at 5.2 eV, 6.7 at 5.9 eV and 7.1 at 7.6 eV.", "The mean index rises by 0.0602 from 656 to 486 nm, for an Abbe number of 17.3, which doesn't count, since the crystal absorbs at or near those wavelengths.", "Sunlight (AM1.5G) offers 4.5 mA/cm² above the band gap of 2.65 eV, of which a film 500 nm thick on a mirror, with no reflection at its front, absorbs 1.7. With only the radiative loss of a perfect absorber with that gap, a film's efficiency would be 3.5%. That is as uncertain as the absorption near the edge.", "The shift exceeds the gap that it corrects, so the strength of the absorption near the edge is uncertain. Where that absorption is strong, the index is uncertain too, even at long wavelengths. In a magnet one shift for all transitions is crude, and those within an ion's own shell, which colour many such crystals, are missing. Local fields would lower the index and the absorption most for light polarised perpendicular to its layers. In our tests on four layered semiconductors, that index less the one within the layers was 0.2 to 0.6 too high, so a large birefringence may be half the real one, and a small one many times too small or of the wrong sign. With uranium, spin–orbit coupling could lower the edge by anything from almost nothing to about 1.2 eV, and no value from this spectrum is corrected for that. If p, d or f levels of uranium form a band edge, spin–orbit coupling mixes them, which can brighten a weak or forbidden transition, though not one that parity forbids, and can shrink the spread between polarisations. r²SCAN+rVV10 misplaces the f levels of uranium, so the transitions from or to them are unreliable.", "A weaker band lies below the main absorption, and the onset at 1 per μm may be either's.", "The remaining notes are on the crystal's structure and ground state.", "The crystal's relaxation began in space group C2/c with 16 atoms in the primitive cell, and didn't keep that symmetry.", "The ground state's band edges weren't searched for again with spin–orbit coupling, so its gap with that may be too wide."]}, "run_times": {"this_property": ["HSE06 single point with band energies, 2 runs (32 atoms, 4 k-points, bands at 7 k-points, spin-polarised): 36 to 46 min each on 32 vCPUs (Intel Xeon).", "PBEsol+U single point, 2 runs (32 atoms, 4 k-points, spin-polarised): 21 s to 4.5 min each on 4 vCPUs (AMD EPYC).", "PBEsol+U search for the lowest filling of the orbitals (32 atoms, 4 k-points, spin-polarised, light settings): 6.3 min on 4 vCPUs (AMD EPYC).", "r²SCAN+rVV10 single point with independent-particle optics, 2 runs (32 atoms, 48 k-points, spin-polarised): 11 min (1 k-point for the optics, 102 empty bands) and 1.9 h (243 empty bands, k·p interpolation between the k-points) on 16 vCPUs (Intel Xeon).", "Together these used 78 vCPU-hours."]}}